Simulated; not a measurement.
{"formula": "La3SbO7", "space_group": "Cmcm", "property": "infrared spectrum", "method": {"name": "r²SCAN, from the harmonic vibrations at Γ and the Born charges", "program": "dft", "known_error": "In our tests of r²SCAN on 200 measured infrared and Raman lines of 41 crystals, half of the frequencies were within 1.6% and nine in ten within 7%, soft ones worst, but no intensity was compared with a measurement."}, "notes": ["By symmetry, the optical modes are 8Ag + 8B1g + 5B2g + 6B3g, seen in Raman spectra alone; 9B1u + 11B2u + 9B3u, seen in infrared spectra alone; and 7Au, seen in neither.", "The lines are at their harmonic, transverse frequencies. Stability away from Γ wasn't calculated. Only some are described one by one, mostly the strongest. Intensities are areas, averaged over directions and for a mole of the formula as it's written. A relative one has the largest as 100, and is null where symmetry forbids the line. Brackets give the direction of the field that is absorbed. Only the main shares of the kinetic energy are given. A line with no motion named may still stretch bonds.", "The values leave out spin–orbit coupling.", "The remaining notes are on the crystal's structure and ground state.", "The gap in r²SCAN is typically 20 to 30% too narrow, by our tests."], "caution": "Some of these results are doubtful; see the notes after them.", "values": {"infrared_active_lines": 29, "strongest_line_cm-1": 240, "its_intensity_km_per_mol": 1661, "total_intensity_km_per_mol": 9804, "highest_polar_longitudinal_frequency_cm-1": 691, "lines": [{"frequency_cm-1": 43, "symmetry": "B2u (∥ b)", "relative_intensity": 12, "raman_active": false, "kinetic_energy": "La 81%"}, {"frequency_cm-1": 124, "symmetry": "B2u (∥ b)", "relative_intensity": 29, "raman_active": false, "kinetic_energy": "La 60%, O 30%"}, {"frequency_cm-1": 168, "symmetry": "B3u (∥ a)", "relative_intensity": 39, "raman_active": false, "kinetic_energy": "La 55%, O 34%"}, {"frequency_cm-1": 240, "symmetry": "B1u (∥ c)", "relative_intensity": 100, "raman_active": false, "kinetic_energy": "O 85%"}, {"frequency_cm-1": 271, "symmetry": "B3u (∥ a)", "relative_intensity": 66, "raman_active": false, "kinetic_energy": "O 87%"}, {"frequency_cm-1": 340, "symmetry": "B1u (∥ c)", "relative_intensity": 48, "raman_active": false, "kinetic_energy": "O 80%, Sb 17%"}, {"frequency_cm-1": 354, "symmetry": "B2u (∥ b)", "relative_intensity": 90, "raman_active": false, "kinetic_energy": "O 82%"}, {"frequency_cm-1": 575, "symmetry": "B3u (∥ a)", "relative_intensity": 39, "raman_active": false, "kinetic_energy": "O 94%", "motion": "stretches Sb–O"}, {"frequency_cm-1": 584, "symmetry": "B2u (∥ b)", "relative_intensity": 31, "raman_active": false, "kinetic_energy": "O 92%", "motion": "stretches Sb–O"}, {"frequency_cm-1": 725, "symmetry": "B3g", "relative_intensity": null, "raman_active": true, "kinetic_energy": "O 100%", "motion": "stretches Sb–O"}], "all_absorbing_lines_cm-1": [43, 50, 94, 107, 124, 127, 138, 142, 168, 192, 211, 240, 248, 271, 282, 283, 304, 332, 340, 349, 354, 405, 423, 479, 493, 556, 575, 584, 654], "their_relative_intensities": [12, 1, 1, 0, 29, 4, 0, 7, 39, 0, 0, 100, 2, 66, 14, 6, 21, 23, 48, 19, 90, 1, 0, 9, 4, 9, 39, 31, 17]}, "structure": {"cell": {"a": 11.181, "b": 7.618, "c": 7.765}, "sites": [["La", "4a", 0, 0, 0], ["La", "8g", 0.2275, 0.2968, 0.25], ["Sb", "4b", 0, 0.5, 0], ["O", "4c", 0, 0.4242, 0.25], ["O", "8g", 0.1305, 0.0236, 0.25], ["O", "16h", 0.1243, 0.3167, 0.5345]], "relaxed_in": "r²SCAN", "starting_structure": "a calculated one from the Materials Project"}, "ground_state": {"method": "r²SCAN", "program": "dft", "energy_above_hull_meV_per_atom": 0, "magnetic_order": "none"}, "notes_on_the_results": {"notes": ["The second strongest line, at 354 cm⁻¹, is 90% as strong as the strongest, so a small error could make them change places.", "The Born charges, as means over directions and each element's atoms, are 4.14 for La, 4.90 for Sb and −2.48 for O.", "The remaining notes are on the crystal's structure and ground state.", "Learned potentials relaxed some other structures of this formula and put them higher, and DFT didn't calculate them, so one may still be lower."]}, "run_times": {"this_property": ["r²SCAN DFPT Γ-point phonons, permittivity and Born charges with their ground state (22 atoms, 36 k-points, 192-point k-mesh for the field's response in a reduced basis): 6.4 min on 16 vCPUs (AMD EPYC)."]}}